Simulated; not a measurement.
{"formula": "TbO(OH)", "space_group": "P2_1/m", "property": "surface energy and band edges", "of": {"face": "(1 0 0)", "termination": "H, with 2 O at 0.91 Å beneath it as cut"}, "method": {"name": "r²SCAN on a slab, with HSE06 for the band edges that are marked so", "program": "our DFT code", "known_error": "In our tests on ten faces, ionisation energies were on average 0.4 eV off in HSE06 and 0.8 in r²SCAN, and up to 1.1 and 1.7 too low (MgO), and seven faces' affinities 0.3 and 0.4 eV off on average, and up to 0.9 and 1.2; the surface energy is untested."}, "notes": ["The band edges are the crystal's own, and leave out the face's states in the gap.", "The cut parts a slightly buckled plane of atoms, and a face that ends in the whole plane can have very different values.", "The cut breaks 9.1 Tb–O (2.32 Å) bonds per nm², for the two new faces together.", "The band edges leave out the 4f levels of Tb, which may really lie in the gap and set the ionisation energy or the affinity.", "The slab is bare and stoichiometric. A learned potential (PET-OMat) chose its cut and starting positions, from which r²SCAN relaxed it, with its middle held. A reconstruction may have been missed.", "The remaining notes are on the crystal's structure and ground state.", "Tb is calculated as trivalent, with its 4f electrons held in the core, so their moment and levels are left out. Its PAW file is pslibrary's, regenerated with an added f projector that was set by agreement with VASP.", "Tb's filled 4f level can really lie above the anions' bands, and narrow the gap greatly.", "The gap in r²SCAN is usually too narrow, unless a real 4f level lies inside it."], "caution": "Some of these results are doubtful; see the notes after them.", "structure": {"cell": {"a": 4.314, "b": 3.661, "c": 6.001, "beta": 108.97}, "sites": [["Tb", "2e", 0.1668, 0.25, 0.3104], ["O", "2e", 0.7345, 0.25, 0.4508], ["O", "2e", 0.7489, 0.25, 0.9382], ["H", "2e", 0.5196, 0.25, 0.9221]], "relaxed_in": "r²SCAN", "starting_structure": "a calculated one from the Materials Project", "slab": {"atoms": 40, "thickness_A": 20.4, "surface_cell": {"a": 3.66, "b": 6.0, "gamma": 90.0}}}, "values": {"surface_energy_J_per_m2": 0.72, "ionisation_energy_eV": 5.31, "electron_affinity_eV": 0.71, "ionisation_energy_hse06_eV": 5.98, "electron_affinity_hse06_eV": 0.38, "gap_at_face_eV": 4.34, "empty_surface_states_below_conduction_bottom_eV": 0.26, "tensile_surface_stress_averaged_over_directions_N_per_m": 1.6, "outer_atoms_move_out_from_slab_middle_A": {"H": -0.04}}, "ground_state": {"method": "r²SCAN", "program": "our DFT code", "energy_above_hull_meV_per_atom": 0, "magnetic_order_without_4f_moments": "none"}, "notes_on_the_results": {"notes": ["The lowest of the face's empty states lies only 0.97 eV under the vacuum level, and so may reach well outside the face."]}, "run_times": {"this_property": ["The learned potential PET-OMat, first guess at the structure, which DFT may not use (8 atoms): 7 s on 4 vCPUs (AMD EPYC).", "The learned potential PET-OMat, screening and relaxations of candidate slabs, 3 runs (at most 128 atoms): from 54 s (1 face) to 2.6 min (12 faces) on 16 vCPUs, summing to 4.4 min.", "Our DFT code, r²SCAN relaxation in a fixed cell, 6 runs (cell with vacuum): from 10 s (24 atoms, 15 k-points, 5 steps) to 14 s (40 atoms, 15 k-points, 6 steps) on 16 vCPUs (AMD EPYC), summing to 72 s.", "Our DFT code, r²SCAN single point, 9 runs: from 7 s (8 atoms, 150 k-points) to 23 s (24 atoms, 24 k-points, cell with vacuum) on 4 vCPUs (Intel Xeon), summing to 2.1 min.", "Our DFT code, r²SCAN single point, 3 runs (cell with vacuum): from 8 s (32 atoms, 30 k-points) to 14 s (40 atoms, 24 k-points) on 16 vCPUs (AMD EPYC), summing to 33 s.", "Our DFT code, r²SCAN single point with band energies, 3 runs (cell with vacuum): from 16 s (32 atoms, 30 k-points, bands at 39 k-points) to 23 s (40 atoms, 24 k-points, bands at 26 k-points) on 16 vCPUs (AMD EPYC), summing to 58 s.", "Our DFT code, r²SCAN single point with band energies, 2 runs (8 atoms, bands at 1 k-point): 6 s (75 k-points) and 7 s (80 k-points) on 4 vCPUs (AMD EPYC).", "Our DFT code, HSE06 single point with band energies (8 atoms, 75 k-points, bands at 3 k-points): 24 s on 16 vCPUs (AMD EPYC).", "Our DFT code, HSE06 single point, 3 runs (24 atoms, cell with vacuum): from 61 s (12 k-points) to 77 s (8 k-points) on 16 vCPUs, summing to 3.5 min.", "Together these used 3.1 vCPU-hours.", "These runs were for 3 cuts of its faces together."]}}